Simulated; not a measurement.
{"formula": "Na4Ba3P4", "space_group": "Immm", "property": "refractive index and optical absorption", "method": {"name": "r²SCAN+rVV10 by independent particles, moved to HSE06's gap, without excitons, local fields, phonons or spin–orbit coupling", "program": "dft", "known_error": "In our tests on 54 crystals with direct gaps over 1.2 eV, it missed the refractive index measured below the gap by 3% on average, while Abbe numbers were about a quarter too high, and absorption near the edge was often only half the measured."}, "notes": ["Coordinates of k are in the reciprocal axes of the conventional cell."], "caution": "Some of these results are doubtful; see the notes after them.", "structure": {"cell": {"a": 4.813, "b": 7.409, "c": 15.85}, "sites": [["Na", "8l", 0, 0.2987, 0.3246], ["Ba", "2a", 0, 0, 0], ["Ba", "4j", 0.5, 0, 0.373], ["P", "4h", 0, 0.1534, 0.5], ["P", "4i", 0, 0, 0.2077]], "relaxed_in": "r²SCAN+rVV10", "starting_structure": "a calculated one from the Open Quantum Materials Database"}, "values": {"refractive_index_at_long_wavelengths": 2.7, "electronic_permittivity": 7.31, "refractive_index_at_589_nm": 3.12, "refractive_index_at_589_nm_by_polarisation": {"along a": 3.17, "along b": 3.12, "along c": 3.08}, "birefringence_at_long_wavelengths": 0.118, "birefringence_at_589_nm": 0.089, "abbe_number": null, "onset_of_direct_absorption_at_1_per_μm_eV": 1.61, "onset_above_band_gap_eV": 0.69, "onset_of_direct_absorption_at_10_per_μm_eV": 2.77, "direct_absorption_at_589_nm_per_μm": 4.1, "efficiency_of_an_ideal_solar_cell_0.5_μm_thick_by_direct_absorption_percent": 17.3}, "ground_state": {"method": "r²SCAN+rVV10", "program": "dft", "energy_above_hull_meV_per_atom": 0, "magnetic_order": "none"}, "notes_on_the_results": {"notes": ["Every transition is moved up by 0.46 eV, which makes the least direct gap 1.07 eV, as in HSE06. The band gap in HSE06 is 0.91 eV, and without phonons nothing is absorbed between the two.", "The transition across r²SCAN+rVV10's least direct gap, at a point near k = (0, 0.47, 0), is weak: its Kane energy 2|p|²/m is 0.03 eV, as a mean over polarisations (0.00 along a, 0.00 along b and 0.08 along c). The first transition at that point whose mean Kane energy is 1 eV or more lies 1.74 eV higher.", "Direct absorption that is under 1 per μm, but can still matter in a thick piece, begins at the least direct gap of 1.07 eV.", "Some polarisation reaches 1 per μm at 1.60 eV, and at 1.81 eV all of them do, a spread of 0.21 eV. By axis, it is first reached at 1.60 eV along a, 1.61 eV along b and 1.81 eV along c.", "Up to 8 eV, the mean ε₂, smoothed by 0.1 eV, has a peak of 12 at 3.9 eV.", "Light of 589 nm lies above the direct gap, so the index there is the real part of a complex one, which we haven't tested and which can change fast with the wavelength. The mean index rises by 0.2255 from 656 to 486 nm, for an Abbe number of 9.4, which doesn't count, since the crystal absorbs at or near those wavelengths.", "Sunlight (AM1.5G) offers 52.1 mA/cm² above the band gap of 0.91 eV, of which a film 500 nm thick on a mirror, with no reflection at its front, absorbs 30.7 by direct transitions. With only the radiative loss of a perfect absorber with that gap, a film's efficiency would be 17.3%.", "The onsets share the error of HSE06's gap. In our tests on 27 semiconductors to which it gave under 1 eV, HSE06 missed the measured gap by 0.2 eV on average.", "The remaining notes are on the crystal's structure and ground state.", "In r²SCAN+rVV10, a gap as narrow as this crystal's is often half the real one, or less."]}, "run_times": {"this_property": ["HSE06 single point with band energies (11 atoms, 48 k-points, bands at 3 k-points): 15 s on 16 vCPUs (AMD EPYC).", "r²SCAN+rVV10 single point with independent-particle optics (11 atoms, 135 k-points, 110 bands, k·p interpolation between the k-points): 51 s on 4 vCPUs (Intel Xeon).", "r²SCAN+rVV10 single point with independent-particle optics (11 atoms, 135 k-points, 1 k-point for the optics, 32 empty bands): 32 s on 4 vCPUs (Intel Xeon).", "Together these used 9.5 vCPU-minutes."]}}